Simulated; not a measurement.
{"material": "amorphous Hf₀.₇Si₀.₃O₂ on GaN", "family": "amorphous insulators on GaN and silicon carbide", "design": {"channel": "GaN", "host": "Hf", "guest": "Si", "share": 0.3, "nitrogen": 0}, "what": "one periodic stack of amorphous Hf₀.₇Si₀.₃O₂ and GaN(0001), with two interfaces", "formula": "Ga120Hf26H18N120O83Si11", "method": "Quenched from the melt with the learned potential PET-MAD, and partly relaxed in r²SCAN with the channel's inner planes held. The barriers use this stack's line-up, HSE06 edges for the channel, and dielectric-dependent PBE0 edges for the vibrating glass. The channel is two mirrored halves, whose backs are capped with hydrogen and face each other across a gap.", "check_against_measurements": {"summary": "Barriers for holes were compared with 18 photoemission values from three groups, mostly of simple oxides on GaN. A change of insulator within one group's values was 0.63 eV off, against 1.03 eV for predicting no change, but among the metal oxides alone it was hardly better than predicting no change. Barriers for electrons failed the same check (1.6 eV off, no better than no change), and oxynitrides, the interface's own dipole and the other properties are unchecked.", "properties": {"barrier for holes": {"bar": "missed, with an error in a change of 0.63 eV, where 0.5 was allowed and predicting no change gives 1.03", "least_change_taken_as_resolved": "0.65 eV"}}, "failed": {"barrier for electrons": "an error in a change of 1.63 eV, against a bar of 0.50 and 1.60 for predicting no change"}}, "caveats": ["The hybrid's gaps of these glasses can miss those of real films by about 2 eV either way. Silica's is 9.9 eV against a measured 8.9 (Afanas'ev and Stesmans, 2000), and MgO's barriers on GaN are 2.3 eV for holes and 0.1 for electrons, against a measured 1.2 and 2.8 (Supardan and colleagues, 2019)."], "caution": "Some of these results are doubtful; see the notes after them.", "against_photoemission": "This very pair wasn't compared. In the check's HfO₂ on GaN, the barrier for holes is 0.31 eV above the median of 2 series of measurements (whose values span 1.3 eV). This design may miss by another amount.", "quench_ps": 13.8, "barriers_ev": {"electrons": 3.198, "holes": 0.55}, "r2scan_gap_at_one_k_point_ev": 1.922, "largest_force_left_ev_angstrom": 0.11, "structure_from_learned_potential": {"lattice_angstrom": [[9.567, 5.524, 0.0], [-9.567, 5.524, 0.0], [0.0, 0.0, 47.136]], "sites_fractional": [["Ga", 0.0006, 0.492, 0.5971], ["Ga", 0.1629, 0.8276, 0.5978], ["Ga", 0.0006, 0.9962, 0.594], ["Ga", 0.1633, 0.3269, 0.5924], ["Ga", 0.3276, 0.6608, 0.595], ["Ga", 0.3332, 0.1629, 0.5955], ["Ga", 0.495, 0.4944, 0.5939], ["Ga", 0.665, 0.8288, 0.5881], ["Ga", 0.4956, 0.9955, 0.5953], ["Ga", 0.6654, 0.3321, 0.5953], ["Ga", 0.8329, 0.658, 0.5938], ["Ga", 0.8319, 0.1653, 0.5953], ["N", 0.1613, 0.6624, 0.5821], ["N", 0.3282, 0.9937, 0.5821], ["N", 0.1672, 0.1618, 0.5807], ["N", 0.3299, 0.4964, 0.5813], ["N", 0.4982, 0.8299, 0.5814], ["N", 0.4976, 0.3293, 0.581], ["N", 0.6662, 0.6622, 0.581], ["N", 0.8323, 0.9972, 0.5818], ["N", 0.6634, 0.1625, 0.5823], ["N", 0.8347, 0.493, 0.5817], ["N", 0.9977, 0.8275, 0.5816], ["N", 0.9977, 0.3281, 0.5801], ["Ga", 0.1648, 0.6661, 0.5408], ["Ga", 0.3317, 0.9988, 0.5406], ["Ga", 0.1676, 0.1663, 0.5397], ["Ga", 0.3328, 0.4998, 0.5398], ["Ga", 0.4981, 0.8332, 0.5394], ["Ga", 0.4996, 0.3321, 0.54], ["Ga", 0.667, 0.6647, 0.5391], ["Ga", 0.8351, 0.0018, 0.5394], ["Ga", 0.6663, 0.1664, 0.5406], ["Ga", 0.8341, 0.4983, 0.5403], ["Ga", 0.0007, 0.8324, 0.5403], ["Ga", 0.9997, 0.3337, 0.5397], ["N", 0.0, 0.5, 0.5266], ["N", 0.1667, 0.8333, 0.5266], ["N", 0.0, 0.0, 0.5266], ["N", 0.1667, 0.3333, 0.5266], ["N", 0.3333, 0.6667, 0.5266], ["N", 0.3333, 0.1667, 0.5266], ["N", 0.5, 0.5, 0.5266], ["N", 0.6667, 0.8333, 0.5266], ["N", 0.5, 0.0, 0.5266], ["N", 0.6667, 0.3333, 0.5266], ["N", 0.8333, 0.6667, 0.5266], ["N", 0.8333, 0.1667, 0.5266], ["Ga", 0.0, 0.5, 0.4851], ["Ga", 0.1667, 0.8333, 0.4851], ["Ga", 0.0, 0.0, 0.4851], ["Ga", 0.1667, 0.3333, 0.4851], ["Ga", 0.3333, 0.6667, 0.4851], ["Ga", 0.3333, 0.1667, 0.4851], ["Ga", 0.5, 0.5, 0.4851], ["Ga", 0.6667, 0.8333, 0.4851], ["Ga", 0.5, 0.0, 0.4851], ["Ga", 0.6667, 0.3333, 0.4851], ["Ga", 0.8333, 0.6667, 0.4851], ["Ga", 0.8333, 0.1667, 0.4851], ["N", 0.1667, 0.6667, 0.4715], ["N", 0.3333, 1.0, 0.4715], ["N", 0.1667, 0.1667, 0.4715], ["N", 0.3333, 0.5, 0.4715], ["N", 0.5, 0.8333, 0.4715], ["N", 0.5, 0.3333, 0.4715], ["N", 0.6667, 0.6667, 0.4715], ["N", 0.8333, 1.0, 0.4715], ["N", 0.6667, 0.1667, 0.4715], ["N", 0.8333, 0.5, 0.4715], ["N", 0.0, 0.8333, 0.4715], ["N", 1.0, 0.3333, 0.4715], ["Ga", 0.1667, 0.6667, 0.43], ["Ga", 0.3333, 1.0, 0.43], ["Ga", 0.1667, 0.1667, 0.43], ["Ga", 0.3333, 0.5, 0.43], ["Ga", 0.5, 0.8333, 0.43], ["Ga", 0.5, 0.3333, 0.43], ["Ga", 0.6667, 0.6667, 0.43], ["Ga", 0.8333, 1.0, 0.43], ["Ga", 0.6667, 0.1667, 0.43], ["Ga", 0.8333, 0.5, 0.43], ["Ga", 0.0, 0.8333, 0.43], ["Ga", 1.0, 0.3333, 0.43], ["N", 0.0, 0.5, 0.4164], ["N", 0.1667, 0.8333, 0.4164], ["N", 0.0, 0.0, 0.4164], ["N", 0.1667, 0.3333, 0.4164], ["N", 0.3333, 0.6667, 0.4164], ["N", 0.3333, 0.1667, 0.4164], ["N", 0.5, 0.5, 0.4164], ["N", 0.6667, 0.8333, 0.4164], ["N", 0.5, 0.0, 0.4164], ["N", 0.6667, 0.3333, 0.4164], ["N", 0.8333, 0.6667, 0.4164], ["N", 0.8333, 0.1667, 0.4164], ["Ga", 0.0, 0.5, 0.3749], ["Ga", 0.1667, 0.8333, 0.3749], ["Ga", 0.0, 0.0, 0.3749], ["Ga", 0.1667, 0.3333, 0.3749], ["Ga", 0.3333, 0.6667, 0.3749], ["Ga", 0.3333, 0.1667, 0.3749], ["Ga", 0.5, 0.5, 0.3749], ["Ga", 0.6667, 0.8333, 0.3749], ["Ga", 0.5, 0.0, 0.3749], ["Ga", 0.6667, 0.3333, 0.3749], ["Ga", 0.8333, 0.6667, 0.3749], ["Ga", 0.8333, 0.1667, 0.3749], ["N", 0.1667, 0.6667, 0.3613], ["N", 0.3333, 1.0, 0.3613], ["N", 0.1667, 0.1667, 0.3613], ["N", 0.3333, 0.5, 0.3613], ["N", 0.5, 0.8333, 0.3613], ["N", 0.5, 0.3333, 0.3613], ["N", 0.6667, 0.6667, 0.3613], ["N", 0.8333, 1.0, 0.3613], ["N", 0.6667, 0.1667, 0.3613], ["N", 0.8333, 0.5, 0.3613], ["N", 0.0, 0.8333, 0.3613], ["N", 1.0, 0.3333, 0.3613], ["H", 0.3333, 1.0, 0.3396], ["H", 0.1667, 0.1667, 0.3396], ["H", 0.3333, 0.5, 0.3396], ["H", 0.5, 0.8333, 0.3396], ["H", 0.6667, 0.6667, 0.3396], ["H", 0.6667, 0.1667, 0.3396], ["H", 0.8333, 0.5, 0.3396], ["H", 0.0, 0.8333, 0.3396], ["H", 1.0, 0.3333, 0.3396], ["Ga", 0.9974, 0.5002, 0.0068], ["Ga", 0.1643, 0.8335, 0.9997], ["Ga", 0.0014, 0.0063, 0.003], ["Ga", 0.1657, 0.3345, 0.0027], ["Ga", 0.3274, 0.6605, 0.0007], ["Ga", 0.3329, 0.1651, 0.002], ["Ga", 0.4929, 0.499, 0.0004], ["Ga", 0.6618, 0.8315, 0.9974], ["Ga", 0.4967, 0.994, 0.9988], ["Ga", 0.6588, 0.3318, 0.9987], ["Ga", 0.8264, 0.6682, 0.9994], ["Ga", 0.8233, 0.1611, 0.997], ["N", 0.1635, 0.6663, 0.0149], ["N", 0.3322, 0.9972, 0.0137], ["N", 0.1658, 0.168, 0.0157], ["N", 0.3294, 0.4989, 0.0153], ["N", 0.4962, 0.8276, 0.0134], ["N", 0.4965, 0.3344, 0.0143], ["N", 0.6612, 0.6662, 0.0136], ["N", 0.83, 0.9995, 0.0131], ["N", 0.6604, 0.1663, 0.0125], ["N", 0.8296, 0.5012, 0.0126], ["N", 0.9963, 0.8338, 0.0127], ["N", 0.993, 0.3293, 0.0126], ["Ga", 0.1682, 0.6682, 0.0561], ["Ga", 0.3341, 0.9996, 0.055], ["Ga", 0.1671, 0.1666, 0.0563], ["Ga", 0.3339, 0.5005, 0.0559], ["Ga", 0.5004, 0.8329, 0.0546], ["Ga", 0.4998, 0.3339, 0.0552], ["Ga", 0.6656, 0.6674, 0.0547], ["Ga", 0.8318, 0.9995, 0.0546], ["Ga", 0.6656, 0.1664, 0.0541], ["Ga", 0.8308, 0.5001, 0.0554], ["Ga", 0.9996, 0.833, 0.0549], ["Ga", 0.9984, 0.3306, 0.0555], ["N", 0.0, 0.5, 0.0687], ["N", 0.1667, 0.8333, 0.0687], ["N", 0.0, 0.0, 0.0687], ["N", 0.1667, 0.3333, 0.0687], ["N", 0.3333, 0.6667, 0.0687], ["N", 0.3333, 0.1667, 0.0687], ["N", 0.5, 0.5, 0.0687], ["N", 0.6667, 0.8333, 0.0687], ["N", 0.5, 0.0, 0.0687], ["N", 0.6667, 0.3333, 0.0687], ["N", 0.8333, 0.6667, 0.0687], ["N", 0.8333, 0.1667, 0.0687], ["Ga", 0.0, 0.5, 0.1102], ["Ga", 0.1667, 0.8333, 0.1102], ["Ga", 0.0, 0.0, 0.1102], ["Ga", 0.1667, 0.3333, 0.1102], ["Ga", 0.3333, 0.6667, 0.1102], ["Ga", 0.3333, 0.1667, 0.1102], ["Ga", 0.5, 0.5, 0.1102], ["Ga", 0.6667, 0.8333, 0.1102], ["Ga", 0.5, 0.0, 0.1102], ["Ga", 0.6667, 0.3333, 0.1102], ["Ga", 0.8333, 0.6667, 0.1102], ["Ga", 0.8333, 0.1667, 0.1102], ["N", 0.1667, 0.6667, 0.1238], ["N", 0.3333, 1.0, 0.1238], ["N", 0.1667, 0.1667, 0.1238], ["N", 0.3333, 0.5, 0.1238], ["N", 0.5, 0.8333, 0.1238], ["N", 0.5, 0.3333, 0.1238], ["N", 0.6667, 0.6667, 0.1238], ["N", 0.8333, 1.0, 0.1238], ["N", 0.6667, 0.1667, 0.1238], ["N", 0.8333, 0.5, 0.1238], ["N", 0.0, 0.8333, 0.1238], ["N", 1.0, 0.3333, 0.1238], ["Ga", 0.1667, 0.6667, 0.1653], ["Ga", 0.3333, 1.0, 0.1653], ["Ga", 0.1667, 0.1667, 0.1653], ["Ga", 0.3333, 0.5, 0.1653], ["Ga", 0.5, 0.8333, 0.1653], ["Ga", 0.5, 0.3333, 0.1653], ["Ga", 0.6667, 0.6667, 0.1653], ["Ga", 0.8333, 1.0, 0.1653], ["Ga", 0.6667, 0.1667, 0.1653], ["Ga", 0.8333, 0.5, 0.1653], ["Ga", 0.0, 0.8333, 0.1653], ["Ga", 1.0, 0.3333, 0.1653], ["N", 0.0, 0.5, 0.1789], ["N", 0.1667, 0.8333, 0.1789], ["N", 0.0, 0.0, 0.1789], ["N", 0.1667, 0.3333, 0.1789], ["N", 0.3333, 0.6667, 0.1789], ["N", 0.3333, 0.1667, 0.1789], ["N", 0.5, 0.5, 0.1789], ["N", 0.6667, 0.8333, 0.1789], ["N", 0.5, 0.0, 0.1789], ["N", 0.6667, 0.3333, 0.1789], ["N", 0.8333, 0.6667, 0.1789], ["N", 0.8333, 0.1667, 0.1789], ["Ga", 0.0, 0.5, 0.2204], ["Ga", 0.1667, 0.8333, 0.2204], ["Ga", 0.0, 0.0, 0.2204], ["Ga", 0.1667, 0.3333, 0.2204], ["Ga", 0.3333, 0.6667, 0.2204], ["Ga", 0.3333, 0.1667, 0.2204], ["Ga", 0.5, 0.5, 0.2204], ["Ga", 0.6667, 0.8333, 0.2204], ["Ga", 0.5, 0.0, 0.2204], ["Ga", 0.6667, 0.3333, 0.2204], ["Ga", 0.8333, 0.6667, 0.2204], ["Ga", 0.8333, 0.1667, 0.2204], ["N", 0.1667, 0.6667, 0.234], ["N", 0.3333, 1.0, 0.234], ["N", 0.1667, 0.1667, 0.234], ["N", 0.3333, 0.5, 0.234], ["N", 0.5, 0.8333, 0.234], ["N", 0.5, 0.3333, 0.234], ["N", 0.6667, 0.6667, 0.234], ["N", 0.8333, 1.0, 0.234], ["N", 0.6667, 0.1667, 0.234], ["N", 0.8333, 0.5, 0.234], ["N", 0.0, 0.8333, 0.234], ["N", 1.0, 0.3333, 0.234], ["H", 0.3333, 1.0, 0.2556], ["H", 0.1667, 0.1667, 0.2556], ["H", 0.3333, 0.5, 0.2556], ["H", 0.5, 0.8333, 0.2556], ["H", 0.6667, 0.6667, 0.2556], ["H", 0.6667, 0.1667, 0.2556], ["H", 0.8333, 0.5, 0.2556], ["H", 0.0, 0.8333, 0.2556], ["H", 1.0, 0.3333, 0.2556], ["Hf", 0.2933, 0.2346, 0.7822], ["Si", 0.3422, 0.0062, 0.7164], ["O", 0.9452, 0.465, 0.884], ["O", 0.112, 0.7829, 0.7896], ["O", 0.028, 0.2835, 0.6786], ["O", 0.7981, 0.6803, 0.9604], ["O", 0.0315, 0.0452, 0.9611], ["O", 0.0527, 0.3779, 0.7416], ["O", 0.2225, 0.2397, 0.9196], ["O", 0.9184, 0.5267, 0.8224], ["O", 0.6452, 0.3668, 0.9615], ["Hf", 0.3047, 0.7963, 0.9392], ["O", 0.1119, 0.4927, 0.8027], ["Si", 0.529, 0.5578, 0.7945], ["O", 0.3912, 0.1605, 0.7285], ["O", 0.1849, 0.325, 0.9639], ["Si", 0.7367, 0.8994, 0.881], ["O", 0.2936, 0.3312, 0.7431], ["O", 0.2095, 0.7049, 0.6915], ["O", 0.1571, 0.4321, 0.9059], ["O", 0.8232, 0.9764, 0.853], ["O", 0.1829, 0.7287, 0.9036], ["Hf", 0.0015, 0.938, 0.7269], ["O", 0.7386, 0.7467, 0.6659], ["O", 0.1999, 0.5854, 0.8597], ["Si", 0.1223, 0.9318, 0.793], ["O", 0.3579, 0.3905, 0.8539], ["Hf", 0.3236, 0.4977, 0.9324], ["O", 0.8535, 0.7562, 0.7381], ["O", 0.4455, 0.6578, 0.8523], ["O", 0.9609, 0.7386, 0.8583], ["Si", 0.0972, 0.7163, 0.7111], ["Hf", 0.7129, 0.3342, 0.8819], ["O", 0.1335, 0.2921, 0.6317], ["O", 0.3543, 0.0112, 0.6813], ["Hf", 0.8983, 0.2191, 0.7626], ["O", 0.6467, 0.1265, 0.6833], ["O", 0.8173, 0.9827, 0.911], ["Hf", 0.8263, 0.636, 0.8285], ["Si", 0.0828, 0.4516, 0.8785], ["O", 0.5139, 0.804, 0.6784], ["O", 0.1658, 0.809, 0.9621], ["O", 0.3253, 0.6821, 0.6324], ["O", 0.9872, 0.9125, 0.8117], ["O", 0.7036, 0.1976, 0.9093], ["O", 0.8565, 0.3562, 0.7802], ["Hf", 0.9817, 0.6779, 0.8951], ["O", 0.1756, 0.2691, 0.8072], ["O", 0.3062, 0.1593, 0.9639], ["O", 0.8556, 0.1776, 0.6336], ["O", 0.7752, 0.5187, 0.9084], ["Si", 0.6204, 0.7436, 0.6882], ["O", 0.8996, 0.1617, 0.8033], ["Hf", 0.3438, 0.8122, 0.6606], ["O", 0.0575, 0.9941, 0.6848], ["Si", 0.7394, 0.6161, 0.7547], ["Si", 0.3914, 0.0299, 0.8842], ["O", 0.649, 0.3415, 0.634], ["O", 0.2689, 0.0654, 0.8031], ["O", 0.3892, 0.5655, 0.7974], ["Si", 0.9985, 0.3077, 0.646], ["O", 0.1102, 0.0108, 0.7633], ["O", 0.5973, 0.908, 0.8861], ["O", 0.3325, 0.1679, 0.6354], ["Hf", 0.4636, 0.3687, 0.7172], ["O", 0.4879, 0.2049, 0.88], ["O", 0.6871, 0.4877, 0.8557], ["O", 0.2868, 0.6232, 0.9624], ["O", 0.6336, 0.627, 0.8217], ["O", 0.4872, 0.9509, 0.9608], ["O", 0.8315, 0.6397, 0.6331], ["O", 0.9757, 0.713, 0.6908], ["O", 0.5391, 0.5719, 0.6934], ["O", 0.4829, 0.4744, 0.9072], ["O", 0.4334, 0.9628, 0.9113], ["O", 0.4744, 0.9933, 0.6342], ["Hf", 0.8679, 0.8829, 0.9403], ["O", 0.041, 0.6205, 0.7385], ["Hf", 0.2923, 0.2204, 0.882], ["O", 0.016, 0.991, 0.6327], ["O", 0.1227, 0.1339, 0.8607], ["Hf", 0.5497, 0.5593, 0.8658], ["Hf", 0.9931, 0.0803, 0.8304], ["O", 0.6181, 0.6454, 0.767], ["Hf", 0.5298, 0.1696, 0.6593], ["O", 0.7031, 0.8604, 0.7124], ["Hf", 0.0113, 0.5761, 0.7802], ["Hf", 0.9007, 0.3354, 0.8229], ["Hf", 0.1264, 0.2956, 0.7162], ["Hf", 0.6201, 0.9897, 0.7126], ["O", 0.7907, 0.1405, 0.9597], ["O", 0.9615, 0.8186, 0.9159], ["O", 0.4806, 0.5129, 0.9613], ["Si", 0.1865, 0.1853, 0.9517], ["O", 0.2458, 0.0239, 0.89], ["O", 0.4803, 0.3911, 0.7908], ["O", 0.1444, 0.8181, 0.6374], ["O", 0.0144, 0.4532, 0.6348], ["O", 0.8246, 0.6005, 0.7817], ["O", 0.1734, 0.8883, 0.7225], ["Hf", 0.645, 0.51, 0.939], ["Hf", 0.2544, 0.4785, 0.8285], ["O", 0.2785, 0.2916, 0.6888], ["O", 0.0438, 0.3344, 0.8524], ["Hf", 0.6542, 0.028, 0.93], ["O", 0.9859, 0.1137, 0.7321], ["O", 0.5478, 0.3396, 0.6816], ["Hf", 0.1756, 0.1614, 0.657], ["O", 0.7018, 0.739, 0.8831], ["O", 0.4316, 0.9361, 0.7268], ["O", 0.5068, 0.5088, 0.6321], ["O", 0.6519, 0.4769, 0.7354], ["O", 0.7398, 0.2553, 0.847], ["Hf", 0.643, 0.522, 0.6574], ["O", 0.6858, 0.8512, 0.9586], ["Hf", 0.9727, 0.8126, 0.6561], ["O", 0.3974, 0.6881, 0.915], ["O", 0.7239, 0.104, 0.7441], ["O", 0.3838, 0.9305, 0.8583], ["Hf", 0.3823, 0.7664, 0.8763]]}, "structure_after_r2scan": {"lattice_angstrom": [[9.567, 5.524, 0.0], [-9.567, 5.524, 0.0], [0.0, 0.0, 47.136]], "sites_fractional": [["Ga", 0.0036, 0.4945, 0.5975], ["Ga", 0.1673, 0.8311, 0.598], ["Ga", 0.0049, 0.0004, 0.5944], ["Ga", 0.1676, 0.3305, 0.5921], ["Ga", 0.3311, 0.664, 0.5954], ["Ga", 0.3366, 0.1661, 0.596], ["Ga", 0.4994, 0.4975, 0.5944], ["Ga", 0.6679, 0.831, 0.5886], ["Ga", 0.5001, 0.9995, 0.5955], ["Ga", 0.6694, 0.3358, 0.5952], ["Ga", 0.838, 0.6623, 0.5943], ["Ga", 0.8363, 0.1681, 0.5956], ["N", 0.1644, 0.6648, 0.5823], ["N", 0.3322, 0.9973, 0.5822], ["N", 0.1709, 0.165, 0.5807], ["N", 0.3345, 0.5002, 0.5814], ["N", 0.5014, 0.8329, 0.5815], ["N", 0.5008, 0.3321, 0.5811], ["N", 0.6703, 0.6651, 0.5811], ["N", 0.8356, 0.9996, 0.5819], ["N", 0.6681, 0.166, 0.5824], ["N", 0.8388, 0.4969, 0.5817], ["N", 0.002, 0.8316, 0.5817], ["N", 0.0012, 0.3311, 0.5801], ["Ga", 0.165, 0.6663, 0.5411], ["Ga", 0.3321, 0.9993, 0.5409], ["Ga", 0.168, 0.1665, 0.5398], ["Ga", 0.3335, 0.5005, 0.54], ["Ga", 0.4984, 0.8335, 0.5397], ["Ga", 0.4997, 0.3323, 0.5402], ["Ga", 0.6674, 0.665, 0.5393], ["Ga", 0.8354, 0.0021, 0.5397], ["Ga", 0.6668, 0.1669, 0.5408], ["Ga", 0.8347, 0.499, 0.5405], ["Ga", 0.0012, 0.8329, 0.5405], ["Ga", 0.9999, 0.3341, 0.5398], ["N", 0.0, 0.5, 0.5266], ["N", 0.1667, 0.8333, 0.5266], ["N", 0.0, 0.0, 0.5266], ["N", 0.1667, 0.3333, 0.5266], ["N", 0.3333, 0.6667, 0.5266], ["N", 0.3333, 0.1667, 0.5266], ["N", 0.5, 0.5, 0.5266], ["N", 0.6667, 0.8333, 0.5266], ["N", 0.5, 0.0, 0.5266], ["N", 0.6667, 0.3333, 0.5266], ["N", 0.8333, 0.6667, 0.5266], ["N", 0.8333, 0.1667, 0.5266], ["Ga", 0.0, 0.5, 0.4851], ["Ga", 0.1667, 0.8333, 0.4851], ["Ga", 0.0, 0.0, 0.4851], ["Ga", 0.1667, 0.3333, 0.4851], ["Ga", 0.3333, 0.6667, 0.4851], ["Ga", 0.3333, 0.1667, 0.4851], ["Ga", 0.5, 0.5, 0.4851], ["Ga", 0.6667, 0.8333, 0.4851], ["Ga", 0.5, 0.0, 0.4851], ["Ga", 0.6667, 0.3333, 0.4851], ["Ga", 0.8333, 0.6667, 0.4851], ["Ga", 0.8333, 0.1667, 0.4851], ["N", 0.1667, 0.6667, 0.4715], ["N", 0.3333, 1.0, 0.4715], ["N", 0.1667, 0.1667, 0.4715], ["N", 0.3333, 0.5, 0.4715], ["N", 0.5, 0.8333, 0.4715], ["N", 0.5, 0.3333, 0.4715], ["N", 0.6667, 0.6667, 0.4715], ["N", 0.8333, 1.0, 0.4715], ["N", 0.6667, 0.1667, 0.4715], ["N", 0.8333, 0.5, 0.4715], ["N", 0.0, 0.8333, 0.4715], ["N", 1.0, 0.3333, 0.4715], ["Ga", 0.1667, 0.6667, 0.43], ["Ga", 0.3333, 1.0, 0.43], ["Ga", 0.1667, 0.1667, 0.43], ["Ga", 0.3333, 0.5, 0.43], ["Ga", 0.5, 0.8333, 0.43], ["Ga", 0.5, 0.3333, 0.43], ["Ga", 0.6667, 0.6667, 0.43], ["Ga", 0.8333, 1.0, 0.43], ["Ga", 0.6667, 0.1667, 0.43], ["Ga", 0.8333, 0.5, 0.43], ["Ga", 0.0, 0.8333, 0.43], ["Ga", 1.0, 0.3333, 0.43], ["N", 0.0, 0.5, 0.4164], ["N", 0.1667, 0.8333, 0.4164], ["N", 0.0, 0.0, 0.4164], ["N", 0.1667, 0.3333, 0.4164], ["N", 0.3333, 0.6667, 0.4164], ["N", 0.3333, 0.1667, 0.4164], ["N", 0.5, 0.5, 0.4164], ["N", 0.6667, 0.8333, 0.4164], ["N", 0.5, 0.0, 0.4164], ["N", 0.6667, 0.3333, 0.4164], ["N", 0.8333, 0.6667, 0.4164], ["N", 0.8333, 0.1667, 0.4164], ["Ga", 0.0, 0.5, 0.3749], ["Ga", 0.1667, 0.8333, 0.3749], ["Ga", 0.0, 0.0, 0.3749], ["Ga", 0.1667, 0.3333, 0.3749], ["Ga", 0.3333, 0.6667, 0.3749], ["Ga", 0.3333, 0.1667, 0.3749], ["Ga", 0.5, 0.5, 0.3749], ["Ga", 0.6667, 0.8333, 0.3749], ["Ga", 0.5, 0.0, 0.3749], ["Ga", 0.6667, 0.3333, 0.3749], ["Ga", 0.8333, 0.6667, 0.3749], ["Ga", 0.8333, 0.1667, 0.3749], ["N", 0.1667, 0.6667, 0.3613], ["N", 0.3333, 1.0, 0.3613], ["N", 0.1667, 0.1667, 0.3613], ["N", 0.3333, 0.5, 0.3613], ["N", 0.5, 0.8333, 0.3613], ["N", 0.5, 0.3333, 0.3613], ["N", 0.6667, 0.6667, 0.3613], ["N", 0.8333, 1.0, 0.3613], ["N", 0.6667, 0.1667, 0.3613], ["N", 0.8333, 0.5, 0.3613], ["N", 0.0, 0.8333, 0.3613], ["N", 1.0, 0.3333, 0.3613], ["H", 0.3333, 1.0, 0.3396], ["H", 0.1667, 0.1667, 0.3396], ["H", 0.3333, 0.5, 0.3396], ["H", 0.5, 0.8333, 0.3396], ["H", 0.6667, 0.6667, 0.3396], ["H", 0.6667, 0.1667, 0.3396], ["H", 0.8333, 0.5, 0.3396], ["H", 0.0, 0.8333, 0.3396], ["H", 1.0, 0.3333, 0.3396], ["Ga", 0.9993, 0.5022, 0.0061], ["Ga", 0.1663, 0.835, 0.9997], ["Ga", 0.0031, 0.009, 0.0024], ["Ga", 0.1677, 0.3366, 0.0025], ["Ga", 0.3294, 0.6628, 0.0004], ["Ga", 0.3343, 0.1668, 0.0019], ["Ga", 0.495, 0.5012, 0.0002], ["Ga", 0.664, 0.8334, 0.9971], ["Ga", 0.499, 0.9965, 0.9987], ["Ga", 0.6603, 0.3338, 0.9985], ["Ga", 0.8283, 0.6707, 0.9991], ["Ga", 0.8247, 0.1633, 0.9971], ["N", 0.1653, 0.6677, 0.0149], ["N", 0.3341, 0.9992, 0.0137], ["N", 0.1672, 0.1699, 0.0157], ["N", 0.3313, 0.501, 0.0152], ["N", 0.4983, 0.8299, 0.0132], ["N", 0.4978, 0.3362, 0.0142], ["N", 0.6632, 0.6681, 0.0136], ["N", 0.8318, 0.0016, 0.0131], ["N", 0.662, 0.1685, 0.0127], ["N", 0.8316, 0.5034, 0.0126], ["N", 0.9983, 0.8364, 0.0126], ["N", 0.995, 0.3315, 0.0127], ["Ga", 0.1683, 0.6682, 0.0559], ["Ga", 0.3344, 0.9999, 0.0548], ["Ga", 0.1671, 0.1669, 0.0561], ["Ga", 0.3341, 0.5008, 0.0557], ["Ga", 0.5007, 0.8331, 0.0544], ["Ga", 0.4999, 0.3342, 0.055], ["Ga", 0.6657, 0.6676, 0.0545], ["Ga", 0.832, 0.9997, 0.0544], ["Ga", 0.6655, 0.1666, 0.0541], ["Ga", 0.831, 0.5004, 0.0551], ["Ga", 0.9997, 0.8334, 0.0546], ["Ga", 0.9986, 0.3309, 0.0552], ["N", 0.0, 0.5, 0.0687], ["N", 0.1667, 0.8333, 0.0687], ["N", 0.0, 0.0, 0.0687], ["N", 0.1667, 0.3333, 0.0687], ["N", 0.3333, 0.6667, 0.0687], ["N", 0.3333, 0.1667, 0.0687], ["N", 0.5, 0.5, 0.0687], ["N", 0.6667, 0.8333, 0.0687], ["N", 0.5, 0.0, 0.0687], ["N", 0.6667, 0.3333, 0.0687], ["N", 0.8333, 0.6667, 0.0687], ["N", 0.8333, 0.1667, 0.0687], ["Ga", 0.0, 0.5, 0.1102], ["Ga", 0.1667, 0.8333, 0.1102], ["Ga", 0.0, 0.0, 0.1102], ["Ga", 0.1667, 0.3333, 0.1102], ["Ga", 0.3333, 0.6667, 0.1102], ["Ga", 0.3333, 0.1667, 0.1102], ["Ga", 0.5, 0.5, 0.1102], ["Ga", 0.6667, 0.8333, 0.1102], ["Ga", 0.5, 0.0, 0.1102], ["Ga", 0.6667, 0.3333, 0.1102], ["Ga", 0.8333, 0.6667, 0.1102], ["Ga", 0.8333, 0.1667, 0.1102], ["N", 0.1667, 0.6667, 0.1238], ["N", 0.3333, 1.0, 0.1238], ["N", 0.1667, 0.1667, 0.1238], ["N", 0.3333, 0.5, 0.1238], ["N", 0.5, 0.8333, 0.1238], ["N", 0.5, 0.3333, 0.1238], ["N", 0.6667, 0.6667, 0.1238], ["N", 0.8333, 1.0, 0.1238], ["N", 0.6667, 0.1667, 0.1238], ["N", 0.8333, 0.5, 0.1238], ["N", 0.0, 0.8333, 0.1238], ["N", 1.0, 0.3333, 0.1238], ["Ga", 0.1667, 0.6667, 0.1653], ["Ga", 0.3333, 1.0, 0.1653], ["Ga", 0.1667, 0.1667, 0.1653], ["Ga", 0.3333, 0.5, 0.1653], ["Ga", 0.5, 0.8333, 0.1653], ["Ga", 0.5, 0.3333, 0.1653], ["Ga", 0.6667, 0.6667, 0.1653], ["Ga", 0.8333, 1.0, 0.1653], ["Ga", 0.6667, 0.1667, 0.1653], ["Ga", 0.8333, 0.5, 0.1653], ["Ga", 0.0, 0.8333, 0.1653], ["Ga", 1.0, 0.3333, 0.1653], ["N", 0.0, 0.5, 0.1789], ["N", 0.1667, 0.8333, 0.1789], ["N", 0.0, 0.0, 0.1789], ["N", 0.1667, 0.3333, 0.1789], ["N", 0.3333, 0.6667, 0.1789], ["N", 0.3333, 0.1667, 0.1789], ["N", 0.5, 0.5, 0.1789], ["N", 0.6667, 0.8333, 0.1789], ["N", 0.5, 0.0, 0.1789], ["N", 0.6667, 0.3333, 0.1789], ["N", 0.8333, 0.6667, 0.1789], ["N", 0.8333, 0.1667, 0.1789], ["Ga", 0.0, 0.5, 0.2204], ["Ga", 0.1667, 0.8333, 0.2204], ["Ga", 0.0, 0.0, 0.2204], ["Ga", 0.1667, 0.3333, 0.2204], ["Ga", 0.3333, 0.6667, 0.2204], ["Ga", 0.3333, 0.1667, 0.2204], ["Ga", 0.5, 0.5, 0.2204], ["Ga", 0.6667, 0.8333, 0.2204], ["Ga", 0.5, 0.0, 0.2204], ["Ga", 0.6667, 0.3333, 0.2204], ["Ga", 0.8333, 0.6667, 0.2204], ["Ga", 0.8333, 0.1667, 0.2204], ["N", 0.1667, 0.6667, 0.234], ["N", 0.3333, 1.0, 0.234], ["N", 0.1667, 0.1667, 0.234], ["N", 0.3333, 0.5, 0.234], ["N", 0.5, 0.8333, 0.234], ["N", 0.5, 0.3333, 0.234], ["N", 0.6667, 0.6667, 0.234], ["N", 0.8333, 1.0, 0.234], ["N", 0.6667, 0.1667, 0.234], ["N", 0.8333, 0.5, 0.234], ["N", 0.0, 0.8333, 0.234], ["N", 1.0, 0.3333, 0.234], ["H", 0.3333, 1.0, 0.2556], ["H", 0.1667, 0.1667, 0.2556], ["H", 0.3333, 0.5, 0.2556], ["H", 0.5, 0.8333, 0.2556], ["H", 0.6667, 0.6667, 0.2556], ["H", 0.6667, 0.1667, 0.2556], ["H", 0.8333, 0.5, 0.2556], ["H", 0.0, 0.8333, 0.2556], ["H", 1.0, 0.3333, 0.2556], ["Hf", 0.3116, 0.2493, 0.7827], ["Si", 0.3611, 0.0208, 0.7167], ["O", 0.9565, 0.4758, 0.8838], ["O", 0.1296, 0.7997, 0.7908], ["O", 0.0432, 0.2871, 0.6781], ["O", 0.8006, 0.684, 0.9603], ["O", 0.0345, 0.0506, 0.9609], ["O", 0.0721, 0.3965, 0.741], ["O", 0.2299, 0.2466, 0.9195], ["O", 0.933, 0.541, 0.8224], ["O", 0.6482, 0.3709, 0.9615], ["Hf", 0.3122, 0.8042, 0.9388], ["O", 0.1269, 0.507, 0.8027], ["Si", 0.5453, 0.5745, 0.7945], ["O", 0.4099, 0.175, 0.7289], ["O", 0.1902, 0.3299, 0.9639], ["Si", 0.7469, 0.9109, 0.8811], ["O", 0.3124, 0.346, 0.7432], ["O", 0.2256, 0.7204, 0.6917], ["O", 0.1649, 0.4387, 0.9056], ["O", 0.8342, 0.9858, 0.8531], ["O", 0.1922, 0.7402, 0.9032], ["Hf", 0.0232, 0.956, 0.7277], ["O", 0.7525, 0.76, 0.6652], ["O", 0.2116, 0.5937, 0.8599], ["Si", 0.1406, 0.949, 0.7942], ["O", 0.3734, 0.4034, 0.8535], ["Hf", 0.3317, 0.5059, 0.9319], ["O", 0.8735, 0.7768, 0.7388], ["O", 0.4588, 0.67, 0.8524], ["O", 0.9721, 0.7507, 0.8587], ["Si", 0.1139, 0.7328, 0.7115], ["Hf", 0.7241, 0.3456, 0.8811], ["O", 0.1447, 0.3032, 0.6312], ["O", 0.3698, 0.0245, 0.6817], ["Hf", 0.9165, 0.2376, 0.762], ["O", 0.6617, 0.1394, 0.6829], ["O", 0.8272, 0.9955, 0.911], ["Hf", 0.8419, 0.6508, 0.8281], ["Si", 0.0924, 0.4597, 0.8781], ["O", 0.5289, 0.8173, 0.6779], ["O", 0.1714, 0.8108, 0.9623], ["O", 0.3331, 0.6904, 0.6328], ["O", 0.0042, 0.93, 0.8123], ["O", 0.7126, 0.2098, 0.9093], ["O", 0.874, 0.3744, 0.7794], ["Hf", 0.9905, 0.6869, 0.895], ["O", 0.1923, 0.2837, 0.8072], ["O", 0.3079, 0.1616, 0.9639], ["O", 0.8657, 0.181, 0.6337], ["O", 0.784, 0.5264, 0.9089], ["Si", 0.6353, 0.7571, 0.6877], ["O", 0.9149, 0.1775, 0.8026], ["Hf", 0.3579, 0.8243, 0.6606], ["O", 0.0734, 0.0076, 0.6851], ["Si", 0.758, 0.6357, 0.7549], ["Si", 0.4028, 0.0424, 0.8836], ["O", 0.6599, 0.351, 0.6337], ["O", 0.2866, 0.0824, 0.8047], ["O", 0.405, 0.5811, 0.7975], ["Si", 0.0081, 0.313, 0.646], ["O", 0.1321, 0.0276, 0.764], ["O", 0.6067, 0.9184, 0.8862], ["O", 0.3409, 0.1776, 0.6356], ["Hf", 0.4824, 0.3832, 0.7174], ["O", 0.5005, 0.2173, 0.8798], ["O", 0.7027, 0.5027, 0.8559], ["O", 0.2911, 0.628, 0.9622], ["O", 0.6482, 0.6412, 0.8221], ["O", 0.4933, 0.9576, 0.9607], ["O", 0.8441, 0.6493, 0.6333], ["O", 0.9919, 0.7299, 0.6914], ["O", 0.5546, 0.5855, 0.693], ["O", 0.4898, 0.4812, 0.9069], ["O", 0.4418, 0.974, 0.9111], ["O", 0.4859, 0.0038, 0.6342], ["Hf", 0.872, 0.8889, 0.9396], ["O", 0.0587, 0.6379, 0.7388], ["Hf", 0.3035, 0.2331, 0.8817], ["O", 0.0264, 0.0018, 0.6329], ["O", 0.1329, 0.1485, 0.8612], ["Hf", 0.5631, 0.5719, 0.8656], ["Hf", 0.0045, 0.0959, 0.8307], ["O", 0.6374, 0.665, 0.7675], ["Hf", 0.5434, 0.1816, 0.6597], ["O", 0.7183, 0.8726, 0.7121], ["Hf", 0.0297, 0.5938, 0.7805], ["Hf", 0.9131, 0.3494, 0.8221], ["Hf", 0.1476, 0.3136, 0.7166], ["Hf", 0.6378, 0.0036, 0.7124], ["O", 0.7961, 0.1481, 0.9598], ["O", 0.9713, 0.8258, 0.917], ["O", 0.4856, 0.5173, 0.9613], ["Si", 0.1908, 0.1904, 0.9512], ["O", 0.2578, 0.0374, 0.8895], ["O", 0.4986, 0.4084, 0.7906], ["O", 0.1547, 0.8285, 0.6375], ["O", 0.0185, 0.4569, 0.6352], ["O", 0.8426, 0.6183, 0.7816], ["O", 0.1923, 0.9043, 0.723], ["Hf", 0.6504, 0.5145, 0.9388], ["Hf", 0.269, 0.4904, 0.8281], ["O", 0.2969, 0.3056, 0.6887], ["O", 0.0535, 0.3436, 0.8517], ["Hf", 0.6615, 0.0397, 0.9293], ["O", 0.0094, 0.1326, 0.733], ["O", 0.5663, 0.3528, 0.6819], ["Hf", 0.1864, 0.1753, 0.6578], ["O", 0.7123, 0.7506, 0.8848], ["O", 0.4509, 0.951, 0.7271], ["O", 0.5177, 0.5176, 0.6323], ["O", 0.6709, 0.4972, 0.7353], ["O", 0.7535, 0.2675, 0.8466], ["Hf", 0.6564, 0.5331, 0.6574], ["O", 0.6908, 0.8557, 0.9587], ["Hf", 0.9844, 0.8253, 0.6565], ["O", 0.4043, 0.6966, 0.9149], ["O", 0.7443, 0.1218, 0.7429], ["O", 0.396, 0.942, 0.8581], ["Hf", 0.3923, 0.7766, 0.8759]]}, "definitions": "The barrier for holes is the channel's valence edge less the insulator's, and that for electrons is the insulator's conduction edge less the channel's. By our own rule, the glass's valence edge passes over one filled level for every 20 anions, which in oxides usually puts it 0.2 to 0.7 eV under the highest, and with nitrogen can put it further. Its conduction edge passes over up to as many empty levels that are spread over fewer than ten atoms.", "notes_on_the_results": {"known_limit": "Against 12 measured cases on GaN and SiC, ten of this method's conduction edges were within about 0.8 eV, as often high as low. MgO's was about 3 eV too low, and that of an oxide of Al and Ti 1.5 eV too high. So a change in the barrier for electrons between insulators was no better than predicting none. "}, "run_times": ["r²SCAN and HSE06 on the channel's crystal (4 atoms): 11 s on 16 vCPUs (Intel Xeon).", "melt, quench and vibrations of the glass with PET-MAD, 6 runs (102 atoms): 1,969 to 2,621 s each on 4 vCPUs (AMD EPYC).", "r²SCAN relaxation of the glass in the DFT code, 6 runs (102 atoms): 174 to 953 s each on 16 vCPUs (AMD EPYC, Intel Xeon).", "levels of the glass in the DFT code, once with HSE06 and twice with dielectric-dependent PBE0, 6 runs (102 atoms): 341 to 704 s each on 16 vCPUs (AMD EPYC, Intel Xeon).", "melt and quench of the insulator on the channel with PET-MAD, 10 runs (288 atoms): 689 to 1,713 s each on 16 vCPUs (AMD EPYC, Intel Xeon).", "r²SCAN relaxation of the stack in the DFT code, 10 runs (378 atoms): 384 to 1,219 s each on 16 vCPUs (AMD EPYC, Intel Xeon)."]}